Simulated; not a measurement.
{"formula": "Sc4IrGa3", "space_group": "Pmm2", "property": "optical response and colour of a metal", "method": {"name": "r²SCAN", "program": "dft", "known_error": "In our tests on 21 metals, its reflectance near 633 nm missed the measured one by 4 percentage points in the median, but by 19 to 28 in copper, TiN and AuAl₂, and in an earlier test by 38 in VN."}, "notes": ["The spectrum is that of independent particles, without local fields or spin–orbit coupling. The free electrons' damping isn't calculated, but taken as 0.1 eV. The transitions between bands are smeared by 0.1 eV, and their lifetimes, which would smooth peaks and dips, are left out.", "A reflectance is a flat surface's at normal incidence, and the colour is that of its mirror reflection in daylight. They and ε are means over polarisations. The film is free-standing and has that mean ε, and the sunlight is AM1.5G. The sphere is far smaller than the wavelength, and a value for a range is a mean over photon energy. The dip is the lowest clear local minimum from 390 to 750 nm, and its place is only rough.", "The lowest plasmon is taken as the first energy at which ε₁ rises through zero with an ε₂ under 2, or under 5 if that zero is sharp. The strongest peak of energy loss can lie far higher. Over 8 eV ε₁ often grazes zero, so the plasmon can be many eV wide, and another zero could have counted. Its energy hasn't been tested against measurement."], "caution": "The crystal's structure or ground state is in some doubt; see the notes after the results.", "structure": {"cell": {"a": 3.465, "b": 4.217, "c": 10.429}, "sites": [["Sc", "1a", 0, 0, 0], ["Sc", "1b", 0, 0.5, 0.3177], ["Sc", "1c", 0.5, 0, 0.5317], ["Sc", "1d", 0.5, 0.5, 0.8057], ["Ir", "1a", 0, 0, 0.7431], ["Ga", "1b", 0, 0.5, 0.5843], ["Ga", "1c", 0.5, 0, 0.2406], ["Ga", "1d", 0.5, 0.5, 0.0892]], "relaxed_in": "r²SCAN", "starting_structure": "a calculated one from the Alexandria database"}, "values": {"unscreened_plasma_energy_of_free_electrons_eV": 3.24, "least_unscreened_plasma_energy_over_polarisations_eV": 1.53, "polarisation_of_plasmon_and_onset": "along a", "lowest_plasmon_eV": 13.99, "interband_onset_eV": null, "reflectance_percent": {"450 nm": 42, "550 nm": 49, "633 nm": 56, "650 nm": 57}, "permittivity_at_633_nm": {"ε1": -3.2, "ε2": 16}, "dip_in_reflectance": {"wavelength_nm": 460, "reflectance_percent": 42}, "interband_ε2": {"0.5 eV": 69, "0.75 eV": 57, "1 eV": 29, "1.25 eV": 24, "1.5 eV": 20, "2 eV": 15, "3 eV": 13, "5 eV": 9.2}, "plasmonic_quality_−ε1/ε2_at_633_nm": 0.21, "colour_CIELAB": {"L*": 75, "a*": 4, "b*": 7, "C*": 9}, "sunlight_absorbed_by_an_opaque_piece_percent": 44, "daylight_through_a_10_nm_film_percent": 33, "width_of_hyperbolic_range_eV": 0.0, "absorption_of_a_small_sphere_in_water_um2_per_um3": {"400 to 700 nm": 18, "700 to 1350 nm": 5.4}, "mean_interband_ε2_from_800_to_2500_nm": 39}, "ground_state": {"method": "r²SCAN", "program": "dft", "energy_above_hull_meV_per_atom": 38, "magnetic_order": "none"}, "notes_on_the_results": {"notes": ["The free electrons' plasma energy is 3.24 eV (4.7 along a, 2.7 along b and 1.5 along c). The plasmon is given for light polarised along a, where the crystal conducts best. That polarisation's ε₁ first rises through zero at 2.44 eV, but with an ε₂ of 8.2 that is too damped to count as a plasmon. The lowest zero that is sharp, or has little loss, is the plasmon at 13.99 eV.", "For light polarised along a, the ε₂ of the transitions between bands is already over 1 at 0.3 eV, the lowest energy that is looked at, so no onset is given. A clear window, in which it stays under 1 just above the plasmon, is looked for only where the plasmon lies under 5 eV.", "At 633 nm, depending on the polarisation, it reflects 61% along a, 52% along b and 54% along c, a contrast of 9 points.", "The absorption of a small sphere of it in water has no strong, clear peak between 0.5 and 5 eV, but rises to 56 μm² per μm³ by 5 eV. The sphere's plasmon needs ε₁ near −3.5 and a small ε₂.", "From 3.02 eV to 4.16 eV, ε₁ is negative for one polarisation and positive for another, and that is the widest of several such stretches. But to count as hyperbolic it has to be larger in size than ε₂ in both, and no such range is 0.05 eV wide. Within that stretch it comes nearest at 3.20 eV, where ε is −0.21 + 11i along a, −1.6 + 14i along b and 3.9 + 11i along c.", "The remaining notes are on the crystal's structure and ground state.", "Another structure of this formula, one from Alexandria in space group P4/mmm, lies 8 meV per atom below the crystal."]}, "run_times": {"this_property": ["r²SCAN single point with independent-particle optics (8 atoms, 378 k-points, 189-point k-mesh for the optics, 122 bands, k·p interpolation between the k-points): 96 s on 4 vCPUs (AMD EPYC)."]}}